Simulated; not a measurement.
{"formula": "NaSmSe2", "space_group": "R-3m", "property": "point defect", "of": {"defect": "Na on Sm's site"}, "method": {"name": "r²SCAN+rVV10 supercell at one k-point, searched from several starting structures in PBEsol, corrected for its size, and set against HSE06's band edges", "program": "VASP 6.6.1, with our DFT code for the band edges and the permittivity, and pydefect 0.10.1 for the correction", "known_error": "This sort of defect wasn't checked systematically, but donors' levels deeper than 0.1 eV were 0.4 eV from measured ones on average, and anion vacancies' 0.6 eV, and localised holes were up to 0.8 eV too deep; formation energies were 0.5 eV off for Schottky and Frenkel pairs, nearly all in halides, and a like calculation of neutral oxygen vacancies was 0.8 eV off."}, "notes": ["Charges from 0 to −2 were calculated, in a supercell of 48 atoms whose images lie 11.1 Å apart. There, at one mean-value k-point, away from Γ, VASP relaxed nine defect structures with PBEsol, and then, with r²SCAN+rVV10, the best at each charge that the defect held. A relaxation stops, often at its first step in the second functional, once it is predicted to gain under 4 meV more in the first or 8 meV in the second, and that gain is counted. One that runs out of steps may have up to 50 meV left. The size correction (after Kumagai and Oba) uses a static permittivity of 9.2 to 16.2 by axis.", "The competing phases have Sm only as trivalent, so a real phase with another valence could raise the defect's least cost.", "The remaining notes are on the crystal's structure and ground state.", "Sm is calculated as trivalent, with its 4f electrons held in the core, so their moment and levels are left out. Its PAW file is pslibrary's, regenerated with an added f projector that was set by agreement with VASP.", "Sm's empty 4f level may really lie below the conduction band, and narrow the gap.", "The gap in r²SCAN+rVV10 is usually too narrow, unless a real 4f level lies inside it."], "caution": "Some of these results are doubtful; see the notes after them.", "values": {"host_band_gap_eV": 2.54, "stable_charges": [0, -1, -2], "further_charges_may_be_stable": true, "transition_levels": [{"charges": "0/-1", "above_valence_band_eV": null, "below_conduction_band_eV": null}, {"charges": "-1/-2", "above_valence_band_eV": 0.63, "below_conduction_band_eV": 1.91}], "formation_energy_with_fermi_level_at_valence_band_top_eV": {"0": 1.81, "-1": 1.93, "-2": 2.56}, "formation_energy_with_fermi_level_in_mid_gap_eV": 0.02, "growth_for_these_energies": {"favours_the_defect": "most", "chemical_potentials_from_elements_at_0_K_eV": {"Na": -1.78, "Sm": -5.75}, "in_equilibrium_with": ["solid Na₂Se₂ from the Materials Project"]}, "opposite_growth": {"chemical_potentials_from_elements_at_0_K_eV": {"Na": -0.16, "Sm": -0.87}, "in_equilibrium_with": ["solid NaSm₃Se₄ from Alexandria"], "adds_to_formation_energy_eV": 3.25}, "unpaired_electrons_outside_4f_shells": {"0": 0, "-1": 1, "-2": 0}}, "structure": {"cell": {"a": 4.191, "c": 20.617}, "sites": [["Na", "3a", 0, 0, 0], ["Sm", "3b", 0, 0, 0.5], ["Se", "6c", 0, 0, 0.2458]], "relaxed_in": "r²SCAN+rVV10", "starting_structure": "a calculated one from the Materials Project"}, "ground_state": {"method": "r²SCAN+rVV10", "program": "our DFT code", "energy_above_hull_meV_per_atom": 0, "magnetic_order_without_4f_moments": "none"}, "notes_on_the_results": {"notes": ["Aligned by the mean electrostatic potential, HSE06's valence-band top lies 0.27 eV below r²SCAN+rVV10's, and its conduction-band bottom 0.17 eV above r²SCAN+rVV10's, whose gap is 2.10 eV with the supercell's settings. The 4f electrons of Sm are held in the core, so any band edge, level or trapping that they would bring is left out. Unless it is said below, a deep level stays put while those edges move, so its depth changes by that edge's shift.", "The level (0/−1) isn't settled, since if the localised hole comes out too deep, it comes out too near the valence band. The crossing (0/−2) doesn't depend on that, and lies 0.38 eV above the valence-band top. At the level (−1/−2) the hole is localised on a single Se (one with 4 Na and 2 Sm neighbours), though it is at the point of spreading. Its energy is taken from the orbital that it empties, in the distorted cell with that orbital filled, since r²SCAN would spread it out, and moves with the valence-band top from r²SCAN to HSE06. In our tests holes that spread this far over their neighbours came out 0.2 to 0.3 eV too deep in a cell of the usual size.", "At a charge of −2, it has 6 Se at 3.01 Å, where Sm had 6 Se at 2.92 Å. At a charge of 0, it has 6 Se at 2.77 to 3.10 Å, where Sm had 6 Se at 2.92 Å, and lies 0.5 Å off the site, and 2 Se atoms have moved 0.8 Å towards the defect's site, and two Se have formed a bond of 2.47 Å. At a charge of −1 the defect has the localised hole. 42% of its orbital is on one Se, with 23% in all on two more Se nearby. The first Se's 2 bonds to Sm, of 2.86 Å, lengthen by 0.08 Å, and its 4 bonds to Na, of 2.92 to 3.00 Å, lengthen by between 0.07 and 0.21 Å.", "The following capture's numbers are only for information, and aren't settled, since the carrier is loosely trapped, and in GaN such a one's emission came out 0.8 eV too low. At a charge of −1 the defect can capture an electron from the conduction-band bottom, which frees 1.91 eV. The atoms then move, by 2.7 amu^½ Å in mass-weighted distance, and give 0.41 eV to phonons, so the emission peaks at 1.50 eV. Of that relaxation, 0.19 eV is the correction for the cell's size, mostly for the ions' polarisation beyond it. The motion and its forces are only those within the cell. By the forces that set off that motion, the phonons' mean energy is 20 meV, and so the Huang–Rhys factor is 21. That makes the band 0.21 eV wide at half its height in the cold, and 0.35 eV at 300 K. The two states' parabolas cross 1.4 eV up, which is the classical barrier to capture without light. Any error in HSE06's gap passes into these energies.", "No run was made at a positive charge, since the search stops where PBEsol shows no level of the defect's own for more holes, so such a state isn't ruled out.", "These numbers aren't settled, and are only for information. Counted from the valence-band top, the runs put the level (0/−1) at 0.12 eV.", "With the Fermi level less than 1.26 eV below the conduction-band bottom its energy is below zero, so it would form until it had pushed the Fermi level back.", "The charge −1 is stable by only 0.26 eV, which is within this method's error, so it may not be stable at all. This Na has no valence electron left to give once the defect's charge is −2, so at 0 the further holes are on the host's atoms. Only the nearest neighbours are listed, so longer bonds may be left out. HSE06 often makes so wide a gap too narrow, by a few tenths of an eV or, in the widest, by over 2 eV, so levels may lie further from one edge or both than is given, and one just inside the true gap may be missed. The edges' error also passes into the formation energies of charged states, and of those with a shallow or localised carrier.", "The remaining notes are on the crystal's structure and ground state.", "An estimate puts this formula's other structure higher. It rests on a stored DFT result in VASP's r²SCAN+rVV10, shifted by a fit to the scale of our DFT code's r²SCAN+rVV10. Only the shift depends on a structure that a learned potential relaxed."]}, "run_times": {"this_property": ["Our DFT code, r²SCAN single point, 2 runs (4 atoms): 6 s (108 k-points) and 8 s (392 k-points) on 4 vCPUs (AMD EPYC).", "Our DFT code, r²SCAN single point with band energies, 3 runs (4 atoms): from 5 s (196 k-points, bands at 4 k-points) to 9 s (108 k-points, bands at 68 k-points) on 4 vCPUs (AMD EPYC), summing to 20 s.", "Our DFT code, HSE06 single point with band energies (4 atoms, 108 k-points, bands at 1 k-point): 18 s on 16 vCPUs (AMD EPYC).", "Our DFT code, r²SCAN DFPT Γ-point phonons, permittivity and Born charges with their ground state (4 atoms, 196 k-points, 256-point k-mesh for the field's response in a reduced basis, 1,944-point k-mesh for the sum of the electric susceptibility): 4.8 min on 4 vCPUs (AMD EPYC).", "pydefect, finite-size charge corrections, 13 runs: 2 to 4 s each on 4 vCPUs (AMD EPYC), summing to 32 s.", "Its runs, timed or not, include those on the perfect crystal, and any on an element, but not those behind its hull of competing phases."]}}